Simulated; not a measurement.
{"material": "amorphous Hf₀.₈Si₀.₂O₂ on Si₃Ge", "family": "amorphous insulators on silicon, germanium and other cubic channels", "design": {"channel": "Si3Ge", "host": "Hf", "guest": "Si", "share": 0.2, "nitrogen": 0}, "what": "one periodic stack of amorphous Hf₀.₈Si₀.₂O₂ and Si₃Ge(001), with two interfaces", "formula": "Hf32Ge24O96Si72", "method": "A stack is periodic, with two abrupt interfaces on Si₃Ge(001), and has no native oxide, interlayer, hydrogen or fixed charge. The insulator has just enough extra anions to take the electrons of the faces' cut bonds. The channel is an unstrained, ordered cell of eight atoms, and not a random alloy. The insulator was melted and quenched between the faces by the learned potential PET-MAD, with every mass set to 25 u, under restraints that keep the channel whole, its back bonds free of anions, the anions apart and the film unpolarised. Then r²SCAN relaxed it for up to about eight steps at one k-point, with the channel's inner planes held, and lined up the two sides by the potentials at their atoms. The insulator's edges are medians over 6 cells of the glass alone, which PET-MAD quenched and r²SCAN relaxed. They are from PBE0 with 1/ε∞ of exact exchange, in one snapshot of PET-MAD's zero-point and 300 K vibrations. The channel's edges are HSE06's at r²SCAN's lattice, with the valence edge raised as spin–orbit coupling raises r²SCAN's. The code is our DFT code, but for the channel's lattice and spin–orbit shift and the glass's ε∞, which are VASP's.", "check_against_measurements": {"summary": "This method failed its check, against internal photoemission from one group on 12 channels and photoemission from seven groups on silicon. Between channels, a change in the insulator's conduction edge over the channel's valence edge was 0.68 eV off (root mean square), where 0.5 was allowed and predicting no change gives 0.70. A change of insulator was 0.69 eV off for electrons, against 0.64, and 0.87 for holes, against 0.92. Without silica, both were about twice as far off as predicting no change. Against internal photoemission, the conduction edges of insulators other than silica lay 0.5 eV too low on silicon, on average, and 0.5 eV too high on germanium. Barriers for holes were 0.7 eV too high on average, and Al₂O₃'s and HfO₂'s on silicon 0.9 to 2.3 eV too high. Nine of the alloy channels weren't compared, SiGe among them. The channel's gap, which the barrier for electrons subtracts, is unchecked, as are the density, the permittivity and the bonds.", "properties": {}}, "caveats": ["The potential feels no long-range field, and it sets where the ions near the interface end up, and so the interface's dipole. Melting eight pairs again in r²SCAN moved their mean barriers by up to 0.7 eV, and the standard errors leave that out.", "A stack has a gap if r²SCAN gives it over 0.3 eV at its one k-point. The others are averaged in, and the mean is unsound if they are the majority.", "By our own rule, a cell is partly crystallised if its cations' strongest Bragg peak is over half a perfect crystal's. Glassy ones have 0.15 to 0.4 of it, and some lie between.", "The hybrid's gaps of these glasses can miss those of real films by about 2 eV either way. Silica's is 9.9 eV against a measured 8.9 (Afanas'ev and Stesmans, 2000)."], "against_photoemission": "This very pair wasn't compared. In the check's Hf₀.₇Si₀.₃O₂ on Si, the insulator's conduction edge over the channel's valence edge is 0.37 eV below the median of 2 series of measurements (whose values span 0.5 eV), and the barrier for holes is 1.20 eV above the median of 2 series of measurements (whose values span 0.6 eV). In the check's Hf₀.₉Si₀.₁O₂ on Si, the insulator's conduction edge over the channel's valence edge is 0.25 eV below one group's measured value, and the barrier for holes is 0.63 eV above one group's measured value. This design may miss by another amount.", "this_stack": {"electron_barrier_ev": 1.908, "hole_barrier_ev": 3.774, "r2scan_gap_at_one_k_point_ev": 0.59}, "mean_of_all_stacks": {"electron_barrier_ev": 2.032, "hole_barrier_ev": 3.651, "percent_with_a_gap": 100.0}, "partly_crystallised": false, "strongest_bragg_peak_of_the_cations": 0.249, "mean_atom_of_the_channel_faces": {"bonds_to_insulator_anions": 2.062, "bonds_to_insulator_cations": 0.0, "bonds_along_the_face": 0.0, "share_with_under_four_bonds": 0.062}, "largest_force_left_ev_angstrom": 0.139, "quench_ps": 14.1, "structure_from_learned_potential": {"lattice_angstrom": [[10.99, 0.0, 0.0], [0.0, 10.99, 0.0], [0.0, 0.0, 32.347]], "sites_fractional": [["Si", 0.9682, 0.9651, 0.4254], ["Si", 0.2512, 0.2748, 0.431], ["Si", 0.0263, 0.5291, 0.4249], ["Si", 0.2366, 0.7275, 0.4178], ["Si", 0.5337, 0.0336, 0.4303], ["Si", 0.7568, 0.2164, 0.4251], ["Si", 0.4699, 0.4709, 0.435], ["Si", 0.7668, 0.761, 0.4211], ["Ge", 0.1215, 0.3752, 0.3833], ["Si", 0.3763, 0.1338, 0.3897], ["Ge", 0.1217, 0.874, 0.3823], ["Si", 0.3836, 0.6136, 0.3836], ["Ge", 0.628, 0.3702, 0.3912], ["Si", 0.8778, 0.1106, 0.3789], ["Ge", 0.6191, 0.8775, 0.3848], ["Si", 0.8805, 0.6259, 0.3812], ["Si", 0.9993, 0.2475, 0.3404], ["Ge", 0.2547, 0.0063, 0.3426], ["Si", 0.0002, 0.7498, 0.3384], ["Ge", 0.2512, 0.4981, 0.3395], ["Si", 0.5002, 0.2519, 0.3433], ["Ge", 0.7453, 0.9949, 0.3379], ["Si", 0.4992, 0.7476, 0.3414], ["Ge", 0.7477, 0.4972, 0.3423], ["Si", 0.1236, 0.1264, 0.2973], ["Si", 0.3764, 0.3736, 0.2973], ["Si", 0.1236, 0.6264, 0.2973], ["Si", 0.3764, 0.8736, 0.2973], ["Si", 0.6236, 0.1264, 0.2973], ["Si", 0.8764, 0.3736, 0.2973], ["Si", 0.6236, 0.6264, 0.2973], ["Si", 0.8764, 0.8736, 0.2973], ["Si", 0.9986, 0.0014, 0.2558], ["Si", 0.2514, 0.2486, 0.2558], ["Si", 0.9986, 0.5014, 0.2558], ["Si", 0.2514, 0.7486, 0.2558], ["Si", 0.4986, 0.0014, 0.2558], ["Si", 0.7514, 0.2486, 0.2558], ["Si", 0.4986, 0.5014, 0.2558], ["Si", 0.7514, 0.7486, 0.2558], ["Ge", 0.1236, 0.3736, 0.2133], ["Si", 0.3764, 0.1264, 0.2133], ["Ge", 0.1236, 0.8736, 0.2133], ["Si", 0.3764, 0.6264, 0.2133], ["Ge", 0.6236, 0.3736, 0.2133], ["Si", 0.8764, 0.1264, 0.2133], ["Ge", 0.6236, 0.8736, 0.2133], ["Si", 0.8764, 0.6264, 0.2133], ["Si", 0.9986, 0.2486, 0.1699], ["Ge", 0.2514, 0.0014, 0.1699], ["Si", 0.9986, 0.7486, 0.1699], ["Ge", 0.2514, 0.5014, 0.1699], ["Si", 0.4986, 0.2486, 0.1699], ["Ge", 0.7514, 0.0014, 0.1699], ["Si", 0.4986, 0.7486, 0.1699], ["Ge", 0.7514, 0.5014, 0.1699], ["Si", 0.1236, 0.1264, 0.1274], ["Si", 0.3764, 0.3736, 0.1274], ["Si", 0.1236, 0.6264, 0.1274], ["Si", 0.3764, 0.8736, 0.1274], ["Si", 0.6236, 0.1264, 0.1274], ["Si", 0.8764, 0.3736, 0.1274], ["Si", 0.6236, 0.6264, 0.1274], ["Si", 0.8764, 0.8736, 0.1274], ["Si", 0.9919, 0.011, 0.0839], ["Si", 0.2482, 0.2537, 0.0843], ["Si", 0.9981, 0.5044, 0.0839], ["Si", 0.248, 0.7519, 0.0875], ["Si", 0.5057, 0.9954, 0.0864], ["Si", 0.7496, 0.2533, 0.0861], ["Si", 0.5005, 0.4991, 0.0861], ["Si", 0.7546, 0.754, 0.0825], ["Ge", 0.123, 0.3832, 0.0394], ["Si", 0.3849, 0.1272, 0.0475], ["Ge", 0.1049, 0.8621, 0.0464], ["Si", 0.3851, 0.6362, 0.0477], ["Ge", 0.6267, 0.3758, 0.0427], ["Si", 0.8722, 0.148, 0.0397], ["Ge", 0.6316, 0.8823, 0.0382], ["Si", 0.8945, 0.643, 0.0387], ["Si", 0.9968, 0.2729, 0.9914], ["Ge", 0.2737, 0.968, 0.0132], ["Si", 0.0274, 0.7311, 0.9819], ["Ge", 0.2459, 0.5407, 0.0012], ["Si", 0.5136, 0.2333, 0.0022], ["Ge", 0.7392, 0.0312, 0.9907], ["Si", 0.5012, 0.7467, 0.9994], ["Ge", 0.7387, 0.5302, 0.0007], ["O", 0.9121, 0.7049, 0.614], ["O", 0.0104, 0.0239, 0.469], ["O", 0.6125, 0.7048, 0.8643], ["O", 0.8615, 0.6529, 0.8736], ["O", 0.261, 0.6706, 0.8964], ["O", 0.0772, 0.1177, 0.5578], ["Hf", 0.4683, 0.3033, 0.7151], ["O", 0.101, 0.9937, 0.7524], ["O", 0.3941, 0.8849, 0.8806], ["O", 0.3097, 0.7481, 0.8097], ["O", 0.9696, 0.653, 0.9423], ["Si", 0.3929, 0.3851, 0.9296], ["O", 0.8639, 0.2441, 0.459], ["O", 0.9186, 0.542, 0.6735], ["O", 0.732, 0.0624, 0.629], ["O", 0.5938, 0.5254, 0.5584], ["O", 0.4083, 0.4991, 0.8341], ["O", 0.4468, 0.1696, 0.8291], ["O", 0.6688, 0.3122, 0.6036], ["Hf", 0.952, 0.8833, 0.7758], ["O", 0.9099, 0.2308, 0.6099], ["Hf", 0.4177, 0.5575, 0.5379], ["O", 0.9027, 0.0366, 0.8076], ["O", 0.1595, 0.1305, 0.694], ["O", 0.4549, 0.7282, 0.534], ["O", 0.4845, 0.1663, 0.6608], ["O", 0.9607, 0.3727, 0.9563], ["O", 0.6186, 0.1738, 0.7254], ["O", 0.7583, 0.5183, 0.9449], ["O", 0.4326, 0.2402, 0.9008], ["Hf", 0.3089, 0.8137, 0.93], ["O", 0.4039, 0.5828, 0.7592], ["Hf", 0.5863, 0.4713, 0.6195], ["O", 0.8239, 0.1652, 0.8703], ["Si", 0.5369, 0.1852, 0.8709], ["Hf", 0.2757, 0.2183, 0.8563], ["O", 0.6239, 0.5508, 0.796], ["Hf", 0.7682, 0.6358, 0.8184], ["O", 0.9971, 0.8168, 0.7093], ["O", 0.0862, 0.3521, 0.6526], ["Hf", 0.6975, 0.5869, 0.5096], ["Hf", 0.0798, 0.2819, 0.5926], ["O", 0.6787, 0.1013, 0.7962], ["O", 0.706, 0.5915, 0.6367], ["Hf", 0.5673, 0.8852, 0.8572], ["O", 0.1608, 0.2386, 0.4695], ["Hf", 0.6688, 0.2045, 0.66], ["O", 0.5834, 0.3839, 0.6748], ["Hf", 0.04, 0.4314, 0.7962], ["O", 0.8997, 0.5355, 0.795], ["Si", 0.9218, 0.7443, 0.5648], ["O", 0.7988, 0.7035, 0.5414], ["Hf", 0.1372, 0.9635, 0.5819], ["O", 0.038, 0.6765, 0.5445], ["O", 0.6142, 0.1437, 0.9828], ["O", 0.6469, 0.1257, 0.4423], ["Hf", 0.087, 0.5141, 0.5255], ["O", 0.5051, 0.4748, 0.9173], ["O", 0.0632, 0.4721, 0.8625], ["O", 0.172, 0.686, 0.9808], ["O", 0.0668, 0.8303, 0.8167], ["O", 0.2407, 0.9801, 0.9587], ["O", 0.2994, 0.4851, 0.9547], ["Hf", 0.8, 0.1679, 0.7577], ["O", 0.187, 0.5517, 0.7991], ["Hf", 0.5112, 0.0854, 0.7787], ["O", 0.2975, 0.7858, 0.4588], ["Si", 0.2797, 0.6493, 0.7745], ["Hf", 0.0737, 0.6497, 0.7007], ["O", 0.7722, 0.4302, 0.5115], ["O", 0.506, 0.9223, 0.8011], ["O", 0.4749, 0.7298, 0.9468], ["Hf", 0.2472, 0.5334, 0.8611], ["O", 0.9409, 0.9783, 0.8914], ["O", 0.1824, 0.6062, 0.6556], ["Hf", 0.1822, 0.1534, 0.7613], ["O", 0.5124, 0.5221, 0.4818], ["O", 0.5841, 0.0537, 0.8832], ["O", 0.7222, 0.7777, 0.9359], ["O", 0.4834, 0.9819, 0.4744], ["Hf", 0.3034, 0.1463, 0.6548], ["O", 0.8774, 0.0289, 0.7249], ["Hf", 0.9713, 0.3672, 0.6978], ["O", 0.9969, 0.4904, 0.4719], ["Si", 0.8488, 0.0276, 0.8551], ["O", 0.0199, 0.2672, 0.75], ["O", 0.8732, 0.4736, 0.5947], ["O", 0.3212, 0.3486, 0.6824], ["O", 0.0594, 0.4921, 0.7335], ["O", 0.8326, 0.2954, 0.8017], ["O", 0.8192, 0.4115, 0.8709], ["Hf", 0.87, 0.0582, 0.5915], ["O", 0.1852, 0.2922, 0.808], ["Hf", 0.6117, 0.623, 0.9218], ["O", 0.2568, 0.2505, 0.6085], ["O", 0.6078, 0.6277, 0.9915], ["Hf", 0.0855, 0.0263, 0.9286], ["O", 0.1502, 0.4511, 0.5826], ["O", 0.8363, 0.1539, 0.5387], ["O", 0.8109, 0.7765, 0.7845], ["Hf", 0.9977, 0.1861, 0.4945], ["O", 0.631, 0.2882, 0.8563], ["O", 0.2781, 0.3777, 0.8923], ["Si", 0.4872, 0.502, 0.7923], ["O", 0.2501, 0.9165, 0.5389], ["O", 0.0538, 0.1516, 0.9719], ["O", 0.9994, 0.338, 0.5373], ["Hf", 0.3795, 0.863, 0.5032], ["Hf", 0.9293, 0.4948, 0.9093], ["O", 0.1631, 0.884, 0.8944], ["O", 0.2567, 0.9946, 0.626], ["O", 0.2584, 0.5322, 0.5127], ["Hf", 0.8107, 0.3311, 0.5603], ["Hf", 0.0263, 0.9941, 0.6937], ["O", 0.1339, 0.6303, 0.4325], ["O", 0.816, 0.2671, 0.6976], ["O", 0.0075, 0.0046, 0.6317], ["O", 0.4929, 0.3682, 0.77], ["O", 0.9927, 0.8637, 0.96], ["Si", 0.8516, 0.5771, 0.6296], ["O", 0.4221, 0.306, 0.9726], ["O", 0.2438, 0.0593, 0.8138], ["O", 0.3607, 0.3714, 0.4451], ["O", 0.3791, 0.8515, 0.9947], ["O", 0.953, 0.8913, 0.5656], ["Hf", 0.8718, 0.8025, 0.9098], ["Hf", 0.2501, 0.4532, 0.6362], ["O", 0.4039, 0.5034, 0.6028], ["O", 0.8662, 0.862, 0.4379], ["O", 0.3644, 0.1561, 0.7408], ["O", 0.1553, 0.1417, 0.8895], ["Si", 0.776, 0.2899, 0.8486], ["Hf", 0.228, 0.8874, 0.837], ["O", 0.7598, 0.9081, 0.8597], ["O", 0.2072, 0.7036, 0.736], ["O", 0.7047, 0.6832, 0.4579]]}, "structure_after_r2scan": {"lattice_angstrom": [[10.99, 0.0, 0.0], [0.0, 10.99, 0.0], [0.0, 0.0, 32.347]], "sites_fractional": [["Si", 0.9642, 0.9641, 0.4238], ["Si", 0.2488, 0.2744, 0.4289], ["Si", 0.0223, 0.5288, 0.4237], ["Si", 0.2329, 0.7243, 0.4163], ["Si", 0.5292, 0.0319, 0.4287], ["Si", 0.7508, 0.215, 0.4232], ["Si", 0.4632, 0.4726, 0.4325], ["Si", 0.765, 0.7604, 0.4196], ["Ge", 0.1169, 0.3745, 0.3826], ["Si", 0.3741, 0.1328, 0.3892], ["Ge", 0.1205, 0.8743, 0.3823], ["Si", 0.3801, 0.6141, 0.3821], ["Ge", 0.6253, 0.3721, 0.3915], ["Si", 0.8746, 0.1104, 0.3782], ["Ge", 0.6157, 0.8757, 0.3845], ["Si", 0.8786, 0.6262, 0.3804], ["Si", 0.997, 0.2455, 0.3395], ["Ge", 0.2539, 0.0056, 0.3419], ["Si", 0.9999, 0.7496, 0.338], ["Ge", 0.2489, 0.4966, 0.3386], ["Si", 0.4989, 0.2515, 0.343], ["Ge", 0.7434, 0.993, 0.3373], ["Si", 0.4978, 0.7467, 0.3403], ["Ge", 0.7468, 0.497, 0.3417], ["Si", 0.1236, 0.1264, 0.2973], ["Si", 0.3764, 0.3736, 0.2973], ["Si", 0.1236, 0.6264, 0.2973], ["Si", 0.3764, 0.8736, 0.2973], ["Si", 0.6236, 0.1264, 0.2973], ["Si", 0.8764, 0.3736, 0.2973], ["Si", 0.6236, 0.6264, 0.2973], ["Si", 0.8764, 0.8736, 0.2973], ["Si", 0.9986, 0.0014, 0.2558], ["Si", 0.2514, 0.2486, 0.2558], ["Si", 0.9986, 0.5014, 0.2558], ["Si", 0.2514, 0.7486, 0.2558], ["Si", 0.4986, 0.0014, 0.2558], ["Si", 0.7514, 0.2486, 0.2558], ["Si", 0.4986, 0.5014, 0.2558], ["Si", 0.7514, 0.7486, 0.2558], ["Ge", 0.1236, 0.3736, 0.2133], ["Si", 0.3764, 0.1264, 0.2133], ["Ge", 0.1236, 0.8736, 0.2133], ["Si", 0.3764, 0.6264, 0.2133], ["Ge", 0.6236, 0.3736, 0.2133], ["Si", 0.8764, 0.1264, 0.2133], ["Ge", 0.6236, 0.8736, 0.2133], ["Si", 0.8764, 0.6264, 0.2133], ["Si", 0.9986, 0.2486, 0.1699], ["Ge", 0.2514, 0.0014, 0.1699], ["Si", 0.9986, 0.7486, 0.1699], ["Ge", 0.2514, 0.5014, 0.1699], ["Si", 0.4986, 0.2486, 0.1699], ["Ge", 0.7514, 0.0014, 0.1699], ["Si", 0.4986, 0.7486, 0.1699], ["Ge", 0.7514, 0.5014, 0.1699], ["Si", 0.1236, 0.1264, 0.1274], ["Si", 0.3764, 0.3736, 0.1274], ["Si", 0.1236, 0.6264, 0.1274], ["Si", 0.3764, 0.8736, 0.1274], ["Si", 0.6236, 0.1264, 0.1274], ["Si", 0.8764, 0.3736, 0.1274], ["Si", 0.6236, 0.6264, 0.1274], ["Si", 0.8764, 0.8736, 0.1274], ["Si", 0.997, 0.0057, 0.0847], ["Si", 0.2487, 0.2531, 0.0847], ["Si", 0.9982, 0.502, 0.0836], ["Si", 0.2467, 0.7519, 0.0875], ["Si", 0.5015, 0.9985, 0.0867], ["Si", 0.746, 0.2542, 0.0858], ["Si", 0.4988, 0.4991, 0.0861], ["Si", 0.7581, 0.7486, 0.0835], ["Ge", 0.1237, 0.3789, 0.0391], ["Si", 0.3785, 0.1251, 0.0461], ["Ge", 0.1057, 0.8591, 0.0442], ["Si", 0.3782, 0.6318, 0.0475], ["Ge", 0.6188, 0.3726, 0.0416], ["Si", 0.8829, 0.1486, 0.042], ["Ge", 0.6184, 0.8624, 0.0415], ["Si", 0.891, 0.6359, 0.0375], ["Si", 0.998, 0.2694, 0.9918], ["Ge", 0.2721, 0.9645, 0.0122], ["Si", 0.0221, 0.7291, 0.9835], ["Ge", 0.2435, 0.534, 0.0006], ["Si", 0.5094, 0.2272, 0.0019], ["Ge", 0.7186, 0.0382, 0.0138], ["Si", 0.4909, 0.7366, 0.9983], ["Ge", 0.7319, 0.5255, 0.0019], ["O", 0.8964, 0.6981, 0.6127], ["O", 0.0079, 0.0221, 0.4676], ["O", 0.5974, 0.6997, 0.864], ["O", 0.8337, 0.6372, 0.8764], ["O", 0.2606, 0.6575, 0.8958], ["O", 0.0628, 0.1138, 0.5548], ["Hf", 0.4565, 0.2873, 0.7128], ["O", 0.0891, 0.9777, 0.7494], ["O", 0.3793, 0.8786, 0.8802], ["O", 0.2926, 0.742, 0.8102], ["O", 0.9633, 0.6495, 0.9423], ["Si", 0.3889, 0.3743, 0.9269], ["O", 0.8579, 0.2428, 0.4573], ["O", 0.9064, 0.529, 0.6706], ["O", 0.7156, 0.0532, 0.624], ["O", 0.5811, 0.5189, 0.5563], ["O", 0.3921, 0.4795, 0.831], ["O", 0.4397, 0.161, 0.8232], ["O", 0.6551, 0.3055, 0.5994], ["Hf", 0.9447, 0.8696, 0.773], ["O", 0.8938, 0.2256, 0.6076], ["Hf", 0.4065, 0.5567, 0.5364], ["O", 0.8937, 0.02, 0.8052], ["O", 0.162, 0.1043, 0.6911], ["O", 0.4391, 0.7281, 0.5346], ["O", 0.4732, 0.1485, 0.6558], ["O", 0.954, 0.3727, 0.9593], ["O", 0.6058, 0.1589, 0.721], ["O", 0.7487, 0.5104, 0.9458], ["O", 0.4282, 0.2414, 0.8929], ["Hf", 0.2969, 0.8017, 0.931], ["O", 0.3806, 0.58, 0.7585], ["Hf", 0.5721, 0.4623, 0.6167], ["O", 0.8122, 0.1454, 0.8674], ["Si", 0.5318, 0.183, 0.8639], ["Hf", 0.2667, 0.2082, 0.8522], ["O", 0.6039, 0.5547, 0.7941], ["Hf", 0.7439, 0.6411, 0.8189], ["O", 0.9856, 0.8045, 0.7045], ["O", 0.0748, 0.3367, 0.6523], ["Hf", 0.6841, 0.5831, 0.5068], ["Hf", 0.0642, 0.2762, 0.5912], ["O", 0.6749, 0.1023, 0.7924], ["O", 0.6933, 0.5791, 0.6352], ["Hf", 0.5521, 0.8799, 0.8576], ["O", 0.157, 0.2382, 0.4675], ["Hf", 0.6533, 0.1942, 0.6557], ["O", 0.5666, 0.3686, 0.6706], ["Hf", 0.0136, 0.4273, 0.802], ["O", 0.8758, 0.5317, 0.801], ["Si", 0.9056, 0.7385, 0.5636], ["O", 0.7825, 0.6988, 0.5404], ["Hf", 0.1218, 0.9566, 0.5761], ["O", 0.0242, 0.6733, 0.5438], ["O", 0.6156, 0.1315, 0.9855], ["O", 0.6427, 0.1235, 0.441], ["Hf", 0.0732, 0.5098, 0.5255], ["O", 0.4984, 0.4686, 0.9142], ["O", 0.0515, 0.4692, 0.8642], ["O", 0.1684, 0.6801, 0.9782], ["O", 0.0532, 0.8218, 0.8167], ["O", 0.2306, 0.9713, 0.958], ["O", 0.3016, 0.4695, 0.956], ["Hf", 0.8011, 0.1583, 0.7534], ["O", 0.1688, 0.5423, 0.8008], ["Hf", 0.51, 0.0705, 0.7745], ["O", 0.2983, 0.7795, 0.4573], ["Si", 0.2567, 0.6418, 0.7761], ["Hf", 0.0525, 0.6326, 0.701], ["O", 0.7605, 0.4277, 0.5082], ["O", 0.5074, 0.9106, 0.8], ["O", 0.4645, 0.7177, 0.9459], ["Hf", 0.2375, 0.5212, 0.8617], ["O", 0.9333, 0.9645, 0.8892], ["O", 0.1721, 0.5878, 0.6597], ["Hf", 0.172, 0.1361, 0.7584], ["O", 0.5017, 0.5261, 0.4798], ["O", 0.5759, 0.052, 0.8787], ["O", 0.712, 0.7789, 0.9363], ["O", 0.4788, 0.9792, 0.4729], ["Hf", 0.2935, 0.1335, 0.6491], ["O", 0.8632, 0.0127, 0.7218], ["Hf", 0.9572, 0.352, 0.6964], ["O", 0.9907, 0.4891, 0.4707], ["Si", 0.8404, 0.0092, 0.8524], ["O", 0.0015, 0.2267, 0.7407], ["O", 0.8623, 0.4677, 0.5913], ["O", 0.3096, 0.3296, 0.6795], ["O", 0.0264, 0.476, 0.7365], ["O", 0.8456, 0.2848, 0.8009], ["O", 0.8252, 0.3814, 0.8744], ["Hf", 0.8562, 0.0529, 0.5882], ["O", 0.1618, 0.2769, 0.8053], ["Hf", 0.6048, 0.6159, 0.9217], ["O", 0.2423, 0.2453, 0.6051], ["O", 0.6012, 0.6234, 0.9903], ["Hf", 0.0763, 0.0149, 0.9281], ["O", 0.1321, 0.4474, 0.5835], ["O", 0.8232, 0.1499, 0.536], ["O", 0.8003, 0.7675, 0.7813], ["Hf", 0.9939, 0.1847, 0.4916], ["O", 0.6296, 0.2824, 0.8486], ["O", 0.2634, 0.3643, 0.8926], ["Si", 0.4699, 0.4982, 0.7892], ["O", 0.2338, 0.9207, 0.5321], ["O", 0.0438, 0.1493, 0.968], ["O", 0.9878, 0.3342, 0.5355], ["Hf", 0.372, 0.8631, 0.5014], ["Hf", 0.9158, 0.4879, 0.9117], ["O", 0.148, 0.8636, 0.896], ["O", 0.2458, 0.9861, 0.6181], ["O", 0.2451, 0.5264, 0.514], ["Hf", 0.797, 0.3253, 0.5564], ["Hf", 0.0146, 0.982, 0.6906], ["O", 0.1308, 0.6282, 0.432], ["O", 0.7989, 0.2591, 0.6952], ["O", 0.9961, 0.0048, 0.6288], ["O", 0.4836, 0.3703, 0.764], ["O", 0.9793, 0.8606, 0.9604], ["Si", 0.8386, 0.5678, 0.6272], ["O", 0.4287, 0.284, 0.9659], ["O", 0.2343, 0.046, 0.8109], ["O", 0.356, 0.3725, 0.4438], ["O", 0.3792, 0.8501, 0.9922], ["O", 0.9359, 0.8855, 0.5637], ["Hf", 0.8633, 0.7914, 0.9103], ["Hf", 0.2389, 0.4407, 0.6351], ["O", 0.3898, 0.4967, 0.6015], ["O", 0.8627, 0.8615, 0.4372], ["O", 0.358, 0.1439, 0.7406], ["O", 0.1597, 0.1163, 0.8863], ["Si", 0.7765, 0.2741, 0.8464], ["Hf", 0.213, 0.8798, 0.8388], ["O", 0.7492, 0.8922, 0.8573], ["O", 0.1749, 0.6936, 0.7394], ["O", 0.7027, 0.6802, 0.4559]]}, "definitions": "The barrier for holes is the channel's valence edge less the insulator's, and that for electrons is the insulator's conduction edge less the channel's. By our own rule, the glass's valence edge passes over one filled level for every 20 anions, which in oxides usually puts it 0.2 to 0.7 eV under the highest, and with nitrogen can put it further. Its conduction edge passes over up to as many empty levels that are spread over fewer than ten atoms.", "run_times": ["r²SCAN and HSE06 on the channel's crystal in our DFT code (8 atoms): 120 s on 16 vCPUs (Intel Xeon).", "melt, quench and vibrations of the glass with PET-MAD, 6 runs (105 atoms): 2,193 to 2,435 s each on 4 vCPUs (AMD EPYC).", "r²SCAN relaxation of the glass in our DFT code, 6 runs (105 atoms): 224 to 977 s each on 16 vCPUs (AMD EPYC, Intel Xeon).", "levels of the glass in our DFT code, once with HSE06 and twice with dielectric-dependent PBE0, 6 runs (105 atoms): 405 to 776 s each on 16 vCPUs (AMD EPYC, Intel Xeon).", "melt and quench of the insulator on the channel with PET-MAD, 10 runs (224 atoms): 981 to 1,830 s each on 16 vCPUs (AMD EPYC).", "r²SCAN relaxation of the stack in our DFT code, 10 runs (224 atoms): 171 to 365 s each on 16 vCPUs (AMD EPYC, Intel Xeon)."]}